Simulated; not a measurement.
{"formula": "SrAlB3O7", "space_group": "Cmme", "property": "electric field gradients and quadrupole couplings", "method": {"name": "r²SCAN", "program": "dft", "known_error": "In our tests on 74 crystals, 83 quadrupole couplings of various elements lay typically 10% from the measured ones, and within 25% four times in five, though small ones can be far off."}, "notes": ["The gradients are for atoms at rest. Vzz is the tensor's principal value of largest size. A coupling is the size of eQVzz/h, for the isotope's tabulated quadrupole moment Q (Stone, IAEA, INDC(NDS)-0833, 2021). A site's number counts its element's sites in the structure's order.", "The remaining notes are on the crystal's structure and ground state.", "The gap in r²SCAN is typically 20 to 30% too narrow, by our tests."], "caution": "Some of these results are doubtful; see the notes after them.", "structure": {"cell": {"a": 8.089, "b": 11.849, "c": 4.41}, "sites": [["Sr", "4e", 0.25, 0.25, 0], ["Al", "4c", 0, 0, 0], ["B", "4b", 0.25, 0, 0.5], ["B", "8m", 0, 0.1353, 0.4629], ["O", "4g", 0, 0.25, 0.3462], ["O", "8m", 0, 0.1282, 0.7779], ["O", "16o", 0.145, 0.072, 0.304]], "relaxed_in": "r²SCAN", "starting_structure": "a guess, made by putting other elements into another crystal's structure, and relaxing or resizing it with learned potentials"}, "values": {"sites": {"Sr": {"Vzz_1e21_V_per_m2": 9.65, "asymmetry": 0.55, "isotope": "87Sr", "quadrupole_coupling_size_MHz": 71.2, "highest_NQR_line_MHz": 11.6}, "Al": {"Vzz_1e21_V_per_m2": -4.17, "asymmetry": 0.44, "Vzz_axis": "towards a neighbouring O", "isotope": "27Al", "quadrupole_coupling_size_MHz": 14.8, "highest_NQR_line_MHz": 4.28}, "B1": {"Vzz_1e21_V_per_m2": -0.158, "asymmetry": 0.64, "isotope": "11B", "quadrupole_coupling_size_MHz": 0.155, "highest_NQR_line_MHz": 0.083}, "B2": {"Vzz_1e21_V_per_m2": -0.92, "asymmetry": 0.67, "isotope": "11B", "quadrupole_coupling_size_MHz": 0.905, "highest_NQR_line_MHz": 0.485}, "O1": {"Vzz_1e21_V_per_m2": 10.7, "asymmetry": 0.02, "isotope": "17O", "quadrupole_coupling_size_MHz": 6.64, "highest_NQR_line_MHz": 1.99}, "O2": {"Vzz_1e21_V_per_m2": 7.52, "asymmetry": 0.04, "isotope": "17O", "quadrupole_coupling_size_MHz": 4.66, "highest_NQR_line_MHz": 1.4}, "O3": {"Vzz_1e21_V_per_m2": -7.92, "asymmetry": 0.87, "isotope": "17O", "quadrupole_coupling_size_MHz": 4.9, "highest_NQR_line_MHz": 1.32}}}, "ground_state": {"method": "r²SCAN", "program": "dft", "energy_above_hull_meV_per_atom": 0, "magnetic_order": "none"}, "notes_on_the_results": {"notes": ["By Löwdin's projections, Al's p orbital along the axis of Vzz holds 0.44 electrons, and the two across it 0.39 each on average. These counts move charge from anions to cations, so they compare only between sites with like neighbours, and to about 0.03 electron. In our tests an imbalance of under 0.2 electron followed the gradient poorly.", "Where the asymmetry is near 1, Vzz's sign and axis say little."]}, "run_times": {"this_property": ["r²SCAN single point with electric field gradients (24 atoms, 224 k-points): 6 s on 16 vCPUs (AMD EPYC).", "r²SCAN single point (24 atoms, 224 k-points): 11 s on 16 vCPUs (AMD EPYC).", "Together these used 4.5 vCPU-minutes."]}}